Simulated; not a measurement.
{"formula": "CsRbPtS2", "space_group": "Imm2", "property": "relaxed structure and formation energy", "method": {"name": "r²SCAN+rVV10", "program": "our DFT code"}, "notes": ["A learned potential took the relaxation's first steps, and DFT finished it. No distortion of lower symmetry was looked for, except any that an order of spins or orbitals brings, so the crystal may be unstable against one.", "The values with spin–orbit coupling rest on a further run, with no atom moved. All the others leave it out. In our tests on six compounds, our DFT code and VASP differed by 0.01 eV per atom on average in the coupling's effect on the formation energy.", "The hull is built from a list of measured and predicted phases of these elements, in the same method. Most of those were relaxed by a learned potential and then loosely by DFT, which in a few left the potential's cell as it was.", "In our tests the cohesive energies of 22 transition metals missed by 0.4 eV per atom on average, and a compound carries its elements' errors in proportion.", "The formation energy is relative to bcc Cs, bcc Rb, fcc Pt and orthorhombic S₈.", "Our list of phases has no other structure of this formula, so none was compared.", "The gap in r²SCAN+rVV10 is typically 20 to 30% too narrow, by our tests."], "values": {"formation_energy_eV_per_atom": -1.105, "energy_above_hull_meV_per_atom": 10, "cohesive_energy_eV_per_atom": 3.88, "band_gap_eV": 1.49, "gap_is_direct": false, "least_direct_gap_eV": 2.04, "density_g_per_cm3": 5.83, "volume_Å3_per_atom": 27.22, "magnetic_order": "none", "formation_energy_with_spin_orbit_eV_per_atom": -1.095, "band_gap_with_spin_orbit_eV": 1.49, "least_direct_gap_with_spin_orbit_eV": 2.01, "dimensions_of_bonding": 3, "is_polar": true, "nearest_neighbours_Å": {"Pt–S": 2.38, "Cs–S": 3.42, "Rb–S": 3.44}, "neighbours": {"Cs": "6 S (4 at 3.42 and 2 at 3.48 Å)", "Rb": "6 S at 3.44 Å", "Pt": "4 S at 2.38 Å [PtS₄ square, angles 79 to 101°]", "S": "2 Pt at 2.38 Å (101° apart), 3 Cs (2 at 3.42 and 1 at 3.48 Å) and 3 Rb at 3.44 Å"}, "shortest_distances_of_other_pairs_Å": {"Rb–Pt": 3.59, "Cs–Pt": 3.63, "Cs–Cs": 3.66, "Rb–Rb": 3.66, "Pt–Pt": 3.66, "Cs–Rb": 3.86}, "lowest_mixture_of_other_formulas": [{"formula": "Cs2PtS2", "space_group": "Immm", "share_of_atoms": 0.5, "formation_energy_eV_per_atom": -1.125, "structure_is_by_analogy": true}, {"formula": "Rb2PtS2", "space_group": "Immm", "share_of_atoms": 0.5, "formation_energy_eV_per_atom": -1.105, "structure_is_from": "the Materials Project"}], "energy_above_that_mixture_meV_per_atom": 10}, "structure": {"cell": {"a": 3.664, "b": 7.371, "c": 10.079}, "sites": [["Cs", "2a", 0, 0, 0], ["Rb", "2a", 0, 0, 0.3828], ["Pt", "2b", 0, 0.5, 0.1888], ["S", "4d", 0, 0.206, 0.6892]], "relaxed_in": "r²SCAN+rVV10", "before_relaxation": {"source": "a calculated one from the Open Quantum Materials Database", "space_group": "Imm2", "cell": {"a": 3.708, "b": 7.472, "c": 10.235}, "sites": [["Cs", "2a", 0, 0, 0], ["Rb", "2a", 0, 0, 0.3835], ["Pt", "2b", 0, 0.5, 0.1895], ["S", "4d", 0, 0.2029, 0.6897]]}}, "notes_on_the_results": {"notes": ["Through its 4 S, Pt shares edges with 2 Pt. That count leaves out Cs and Rb.", "No moments survive from a start with parallel spins.", "The band gap is indirect, from Γ to a point near k = (0.27, 0.53, 0). The least direct gap lies at the zone-boundary point k = (0.5, 0.5, 0.5). Here k is in the reciprocal axes of the conventional cell."], "on_the_method": {"known_error": "On compounds with a large volume per atom in our tests, it missed measured formation enthalpies by 0.06 eV per atom and volumes by 1.7% on average. Its competing phases and elements may have used any of our builds. Put on one zero, their energies agreed within 0.13 meV per atom in nine of ten, but about one magnetic run in fifty ended in another state."}}, "run_times": {"relaxation_and_ground_state": ["The learned potential PET-MAD, first guess at the structure, which DFT may not use (5 atoms): 15 s on 4 vCPUs (AMD EPYC).", "Our DFT code, r²SCAN+rVV10 single point, 3 runs (5 atoms): from 8 s (48 k-points) to 19 s (288 k-points) on 4 vCPUs (Intel Xeon), summing to 40 s.", "Our DFT code, r²SCAN+rVV10 relaxation (5 atoms, 72 k-points, 5 steps): 20 s on 4 vCPUs (Intel Xeon).", "Our DFT code, r²SCAN+rVV10 single point with band energies, 2 runs (5 atoms, 81 k-points): 15 s (bands at 32 k-points) and 22 s (bands at 94 k-points) on 4 vCPUs (Intel Xeon).", "Our DFT code, r²SCAN+rVV10+SOC single point with band energies (5 atoms, 48 k-points, bands at 12 k-points): 19 s on 4 vCPUs (Intel Xeon).", "Together these used 8.7 vCPU-minutes."]}}